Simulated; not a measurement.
{"title": "The residual resistivity of amorphous Ni30Al45N25", "composition, at.%": {"Ni": 30.0, "Al": 45.0, "N": 25.0}, "series": ["The residual resistivity of amorphous Ni–Al–N with Ni:Al about 2:3", "The residual resistivity of amorphous Ni–Al–N with about 25 at.% N"], "method": "The Kubo–Greenwood formula, summed by our own script on the levels and velocities of plane-wave PAW DFT in VASP 6.6.1, in r²SCAN, PBEsol and LDA, all on structures that PBEsol relaxed at 520 eV on 2×2×2 k-points. Each method has one self-consistent run on each cell, on 8 other inequivalent k-points, at 400 eV, with a Gaussian smearing of 0.1 eV and the PBE PAW datasets N, Al and Ni. These cells have no spin, since PBEsol, begun with parallel moments, had kept none over 0.15 μB by the end of its relaxation, though its iterations can lose weak ones. A periodic cell conducts perfectly by itself, so each one's conductivity, as a mean over directions, was summed with an added scattering rate η of 0.1 to 0.5 eV (a Lorentzian's half width), and fitted to 1/(ρ + aη) + cη. The result is the cells' mean ρ, and the extrapolation is our own. The atoms are at rest, so it leaves out phonons, as well as grain boundaries, surfaces, spin–orbit coupling and localisation beyond the cell.", "structures found by": "Three glasses of 140 atoms in a cube were quenched on the learned potential PET-MAD-XS, which has no spin, with every mass set to 40 u. Each random packing was held at 4200 K for 4 ps, cooled to 1260 K at a fixed volume, in 20 ps, and then further at zero pressure. The learned potential PET-MAD relaxed its atoms, and PBEsol then relaxed those and its volume. That is a far faster quench than any real one, and a deposited film may be less dense, differently ordered, partly crystalline or of several phases.", "our tests": "We haven't tested the size of the glass's cell, or the speed of its quench.", "lab check": "This method missed its lab check on glasses. r²SCAN (or PBEsol, for one with moments) was off by a factor of 1.5 on average, where our limit for passing is 1.35, against the measured resistivities of 14 amorphous alloys of transition metals with Si, Al or N. It was too low for 12 of them, and sevenfold too low for the richest in Si. It also put two of Ti with Si in the wrong order, among three pairs that differ only in composition. All were of two elements, only one had N, and none had Cu, Ru, Rh, Ir, B, C, O or two transition metals.", "doubts": ["Some of these results are doubtful; see the notes after them."], "results": {"r²SCAN": {"the residual resistivity, in µΩ·cm": 357, "the same from each cell alone, µΩ·cm": [343, 346, 381], "the same from η of 0.2 to 0.6 eV, µΩ·cm": 358, "states at the Fermi level, per eV and atom": 0.29}, "PBEsol": {"the residual resistivity, in µΩ·cm": 338, "the same from each cell alone, µΩ·cm": [331, 329, 355], "the same from η of 0.2 to 0.6 eV, µΩ·cm": 338, "states at the Fermi level, per eV and atom": 0.32}, "LDA": {"the residual resistivity, in µΩ·cm": 337, "the same from each cell alone, µΩ·cm": [329, 328, 353], "the same from η of 0.2 to 0.6 eV, µΩ·cm": 337, "states at the Fermi level, per eV and atom": 0.31}}, "the methods' range, as % of their mean": 6, "each element's rough share of the states at the Fermi level within the atoms' spheres, in r²SCAN, %": {"Ni": 86, "Al": 7, "N": 7}, "the relaxed cells, in PBEsol": {"density, g/cm³": 4.67, "shortest and typical distance from an atom of the first element to the nearest of the second, Å": {"N–N": [2.62, 2.77], "N–Ni": [1.83, 3.04], "N–Al": [1.8, 1.87], "Ni–Ni": [2.25, 2.39], "Ni–Al": [2.24, 2.36], "Al–Al": [2.49, 2.7]}}, "the first cell": {"vectors, Å": [[11.824, 0.0, 0.0], [0.0, 11.824, 0.0], [0.0, 0.0, 11.824]], "atoms, Å": [["N", 0.04, 0.36, 11.36], ["N", 10.39, 2.11, 1.69], ["N", 1.01, 5.8, 6.14], ["N", 11.44, 4.73, 8.7], ["N", 1.92, 3.16, 7.08], ["N", 4.87, 8.89, 7.49], ["N", 8.79, 8.78, 8.77], ["N", 0.3, 7.44, 10.08], ["N", 2.1, 8.46, 7.83], ["N", 4.11, 2.4, 2.6], ["N", 9.28, 6.56, 10.38], ["N", 0.24, 10.37, 8.87], ["N", 1.57, 3.26, 10.38], ["N", 0.54, 2.01, 4.24], ["N", 10.97, 4.77, 0.03], ["N", 8.98, 2.6, 8.11], ["N", 11.73, 1.61, 8.5], ["N", 2.42, 4.11, 4.33], ["N", 3.41, 10.28, 9.73], ["N", 11.0, 3.32, 6.13], ["N", 2.47, 5.65, 8.85], ["N", 1.47, 3.3, 1.52], ["N", 1.89, 5.84, 0.11], ["N", 3.56, 7.66, 10.58], ["N", 4.18, 3.43, 8.81], ["N", 1.79, 9.62, 0.42], ["N", 9.61, 11.61, 9.24], ["N", 11.2, 7.73, 7.15], ["N", 10.55, 9.5, 11.47], ["N", 1.63, 0.71, 2.06], ["N", 11.57, 7.56, 1.32], ["N", 11.25, 10.36, 5.02], ["N", 3.71, 1.51, 11.49], ["N", 11.5, 10.57, 2.27], ["N", 2.36, 0.79, 9.05], ["Al", 6.54, 6.79, 3.22], ["Al", 0.37, 8.47, 11.66], ["Al", 8.32, 6.85, 8.73], ["Al", 2.83, 1.89, 1.3], ["Al", 2.24, 6.64, 7.32], ["Al", 11.12, 5.78, 7.18], ["Al", 3.69, 6.05, 0.44], ["Al", 1.99, 6.66, 10.3], ["Al", 9.46, 8.45, 6.95], ["Al", 10.27, 11.21, 3.53], ["Al", 0.95, 1.49, 10.08], ["Al", 7.32, 2.74, 4.25], ["Al", 4.48, 8.3, 4.18], ["Al", 2.6, 5.88, 4.9], ["Al", 6.67, 11.77, 10.77], ["Al", 5.87, 1.95, 2.03], ["Al", 3.65, 8.59, 8.89], ["Al", 0.94, 4.23, 0.04], ["Al", 10.35, 9.25, 1.57], ["Al", 4.87, 10.85, 7.3], ["Al", 10.75, 3.08, 8.01], ["Al", 7.92, 5.69, 11.42], ["Al", 4.94, 10.67, 2.34], ["Al", 2.66, 8.9, 1.99], ["Al", 6.33, 8.94, 6.3], ["Al", 8.7, 1.37, 2.39], ["Al", 9.6, 6.27, 4.17], ["Al", 0.91, 11.23, 1.0], ["Al", 9.3, 3.95, 5.79], ["Al", 8.66, 1.39, 9.52], ["Al", 3.48, 9.41, 11.4], ["Al", 7.41, 8.34, 0.93], ["Al", 1.83, 0.66, 3.98], ["Al", 1.43, 4.11, 8.69], ["Al", 2.36, 4.55, 2.51], ["Al", 10.22, 0.89, 0.26], ["Al", 4.19, 3.44, 4.2], ["Al", 5.98, 2.94, 8.82], ["Al", 8.03, 10.14, 4.7], ["Al", 0.22, 7.45, 5.44], ["Al", 11.0, 10.87, 10.31], ["Al", 8.23, 10.61, 8.43], ["Al", 3.89, 0.36, 10.0], ["Al", 5.52, 7.4, 10.84], ["Al", 7.79, 1.77, 6.91], ["Al", 1.54, 1.37, 7.46], ["Al", 2.03, 10.84, 8.51], ["Al", 5.36, 1.14, 5.8], ["Al", 1.0, 3.56, 5.47], ["Al", 9.6, 3.58, 0.69], ["Al", 3.45, 3.13, 10.55], ["Al", 0.33, 8.54, 8.51], ["Al", 0.66, 9.77, 3.72], ["Al", 10.87, 1.6, 5.29], ["Al", 6.45, 5.84, 6.82], ["Al", 3.77, 3.02, 7.05], ["Al", 4.31, 5.35, 8.92], ["Al", 0.33, 2.13, 2.38], ["Al", 11.02, 11.78, 7.95], ["Al", 10.42, 6.1, 1.32], ["Al", 9.37, 8.41, 10.56], ["Al", 10.95, 5.77, 10.21], ["Al", 2.64, 9.28, 6.12], ["Ni", 7.21, 9.04, 10.19], ["Ni", 7.57, 5.08, 4.72], ["Ni", 6.31, 0.56, 8.53], ["Ni", 9.87, 11.0, 6.04], ["Ni", 1.5, 6.76, 1.82], ["Ni", 5.63, 2.12, 11.45], ["Ni", 7.18, 3.7, 0.95], ["Ni", 10.07, 8.9, 4.68], ["Ni", 4.58, 3.99, 1.43], ["Ni", 8.72, 0.88, 4.73], ["Ni", 7.92, 4.18, 7.92], ["Ni", 2.08, 7.97, 4.02], ["Ni", 5.39, 10.31, 9.56], ["Ni", 7.8, 7.69, 5.1], ["Ni", 8.03, 1.61, 11.78], ["Ni", 6.86, 11.81, 1.28], ["Ni", 6.56, 5.46, 9.32], ["Ni", 5.86, 3.54, 6.0], ["Ni", 5.82, 9.88, 0.15], ["Ni", 8.62, 10.66, 0.01], ["Ni", 6.69, 0.3, 3.65], ["Ni", 7.17, 11.37, 6.41], ["Ni", 8.34, 10.48, 2.39], ["Ni", 7.58, 3.51, 10.44], ["Ni", 3.12, 11.68, 5.98], ["Ni", 6.55, 9.13, 3.26], ["Ni", 6.03, 6.09, 1.06], ["Ni", 0.73, 11.29, 5.99], ["Ni", 4.21, 0.78, 3.74], ["Ni", 6.16, 4.42, 3.01], ["Ni", 3.02, 10.33, 3.93], ["Ni", 5.41, 4.63, 11.13], ["Ni", 4.91, 8.24, 1.55], ["Ni", 8.82, 6.1, 6.52], ["Ni", 8.76, 8.02, 2.81], ["Ni", 5.25, 10.61, 4.87], ["Ni", 3.88, 6.43, 2.78], ["Ni", 5.12, 5.66, 4.84], ["Ni", 5.84, 7.55, 8.47], ["Ni", 11.4, 7.49, 3.2], ["Ni", 8.32, 5.48, 2.09], ["Ni", 4.41, 7.2, 6.43]]}, "notes_on_the_results": {"doubts": ["Above about 300 µΩ·cm, localisation and the functionals' too small gaps matter, so the true value may be far higher.", "Its elements have begun to part, on the scale of the whole cell, so the value may depend on the cell's size.", "A relaxation stopped early, with forces of up to 0.26 eV/Å and pressures of up to 0.4 GPa."]}, "run_times": ["melting and quenching, on the learned potential PET-MAD-XS, 3 runs (140 atoms): 1,067 to 1,173 s each on 4 vCPUs (AMD EPYC).", "relaxations with the learned potential PET-MAD, and not DFT, 3 runs (140 atoms): 45 to 55 s each on 4 vCPUs (AMD EPYC).", "PBEsol test for moments, in VASP, 3 runs (140 atoms): 384 to 695 s each on 32 vCPUs (AMD EPYC, Intel Xeon).", "PBEsol relaxation, in VASP, 11 runs (140 atoms): 1,394 to 2,723 s each on 32 vCPUs (AMD EPYC, Intel Xeon).", "r²SCAN single point with optical matrix elements, in VASP, 3 runs (140 atoms): 684 to 845 s each on 32 vCPUs (AMD EPYC).", "PBEsol single point with optical matrix elements, in VASP, 3 runs (140 atoms): 486 to 1,132 s each on 32 vCPUs (Intel Xeon).", "LDA single point with optical matrix elements, in VASP, 3 runs (140 atoms): 470 to 915 s each on 32 vCPUs (AMD EPYC)."]}